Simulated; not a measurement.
{"series": "one dangling bond's passivants (at H121, a dangling bond on Ga, backed by two As and one O) in a stack of Al₂O₃ on Ga-terminated GaAs(001), by the passivant", "what_changes": "the passivant", "about": "These values are gathered from the members' own records, and the series may have further members that aren't given here. A pair of members is compared in the methods that have both. The methods disagree on it if two put it in opposite orders, each by more than any stated margin, and it's otherwise too close to tell if one is within that margin. Signs are counted likewise. A percentage is null where the mean size is within the margin. Agreement between methods doesn't show that they're right.", "quantities": [{"quantity": "the binding energy against the free atoms or radicals, in eV, with the Fermi level at mid-gap in GaAs", "methods_and_checks": ["Plane-wave PAW DFT, with waves that fade out about a cutoff of 510 eV and end at 561, the one k-point (¼, ¼, ¼) and 0.01 eV of Gaussian smearing. The meta-GGA r²SCAN and the screened hybrid HSE06 each relaxed all the atoms, at a fixed lattice. The learned potential PET-MAD proposed the forms. Each defect is in its lowest held charge, and a group such as OH is whole unless a note says otherwise. A layer's band edges are calculated apart, in the same functional on a k-mesh, and lined up by the potential at its inner atoms. They are the bulk material's, and lack a thin layer's confinement, though a monolayer's are those of the lone sheet. A crystal's have r²SCAN's shift from spin–orbit coupling, which nothing else has, and a glass's lie in the tails of its bands. Against 10 measured activation energies of H₂'s reaction with dangling bonds and of the H's loss, with zero-point terms, HSE06 was 0.35 eV off on average (16% of their size). That missed our marks, but beat predicting no change between like cases. The others' mean misses were: HISS 0.36 eV (17%), r²SCAN 0.39 eV (18%). At the Si and Ge of a channel, its barriers counted from H₂ in the gas were on average 0.33 eV too low (21%), and its energies to free an H atom 0.48 eV too high (18%). Some of the measured barriers count from H₂ dissolved in the oxide, which could move that first error by 0.1 eV (6%) either way. Those are all in Si, SiGe, SiC or SiO₂, and no other material's, passivant's or step's energy was checked. r²SCAN's anharmonic X–H stretches were on average 2.6% from 12 measured ones, some of them on free surfaces. That failed our check, as it did no better between like cases than predicting no change. Against 10 measured levels of dangling bonds at Si and SiC under SiO₂, HSE06 was 0.58 eV off on average (28% of the gap). That failed our check, as it did no better between like cases than predicting no change. On Si its +1/0 levels were on average 0.31 eV too low (28%), and its 0/−1 levels 0.13 eV too high (12%). On SiC those of a C adatom over a second-layer C, which may not be the measured centre, were 2.01 eV too high (62%). Against 46 measured levels of main-group defects in bulk crystals, placed in the middle of such stacks' channels, HSE06 gave a value for 43, and was 0.13 eV off on average (7% of the gap). That missed our marks, but beat predicting no change between like cases. Against 24 measured levels of transition metals placed likewise, HSE06 was 0.18 eV off on average (13% of the gap). That passed our check. Against 9 measured levels in insulators, which are less surely assigned, HSE06 gave a value for 7, and was 0.54 eV off on average (8% of the insulator's calculated gap), mostly too low. That missed our marks, but beat predicting no change between like cases. Against 36 measured valence offsets at insulators, HSE06 was 0.73 eV off on average (36% of their size), mostly too low. That missed our marks, but beat predicting no change between like cases. HSE06's isotropic hyperfine couplings were a median of 22% from 9 measured ones. That missed our marks, but beat predicting no change between like cases. For Al₂O₃ on Ga-terminated GaAs(001), the HSE06 barrier for holes from GaAs into amorphous Al₂O₃, as a mean over its interfaces, is 0.04 eV (1%) under the median of 3 laboratories' measurements, which span 0.7 eV. For Al₂O₃ on Ga-terminated GaAs(001), the HSE06 barrier for electrons from the valence edge of GaAs into amorphous Al₂O₃, as a mean over its interfaces, is 0.83 eV (24%) under the median of 2 laboratories' measurements. "], "members": [{"member": "Cl", "note": "At mid-gap HSE06 has the charge +1 when bare, and 0 with the passivant. The stack was built round an H atom at this site, so a larger passivant may have less room than one that was there as the insulator grew.", "HSE06": 3.39, "HISS": 3.54, "r²SCAN": 3.71}, {"member": "F", "note": "At mid-gap HSE06 has the charge +1 when bare, and 0 with the passivant. The stack was built round an H atom at this site, so a larger passivant may have less room than one that was there as the insulator grew.", "HSE06": 5.2, "HISS": 5.37, "r²SCAN": 5.53}, {"member": "H", "note": "At mid-gap HSE06 has the charge +1 when bare, and 0 with the passivant.", "HSE06": 2.98, "HISS": 3.1, "r²SCAN": 3.16}, {"member": "OH", "note": "At mid-gap HSE06 has the charge +1 when bare, and 0 with the passivant. The stack was built round an H atom at this site, so a larger passivant may have less room than one that was there as the insulator grew.", "HSE06": 3.93, "HISS": 4.06, "r²SCAN": 4.22}], "agreement": {"margin": 0.05, "all methods": {"on_each_member's_sign": {"agree": 4, "disagree": 0}, "on_each_pair's_order": {"agree": 6, "disagree": 0}}, "HISS against HSE06": {"on_each_member's_sign": {"agree": 4, "disagree": 0}, "on_each_pair's_order": {"agree": 6, "disagree": 0}, "mean_difference": 0.142, "mean_absolute_difference_as_percent_of_the_mean_size": 3.7, "mean_absolute_difference_in_changes_between_members_as_percent_of_their_mean_size": 2.4}, "r²SCAN against HSE06": {"on_each_member's_sign": {"agree": 4, "disagree": 0}, "on_each_pair's_order": {"agree": 6, "disagree": 0}, "mean_difference": 0.28, "mean_absolute_difference_as_percent_of_the_mean_size": 7.2, "mean_absolute_difference_in_changes_between_members_as_percent_of_their_mean_size": 6.7}}}, {"quantity": "the energy that passivation takes up, in eV, with atoms exchanged with their elements and the Fermi level at mid-gap in GaAs", "methods_and_checks": ["Plane-wave PAW DFT, with waves that fade out about a cutoff of 510 eV and end at 561, the one k-point (¼, ¼, ¼) and 0.01 eV of Gaussian smearing. The meta-GGA r²SCAN and the screened hybrid HSE06 each relaxed all the atoms, at a fixed lattice. The learned potential PET-MAD proposed the forms. Each defect is in its lowest held charge, and a group such as OH is whole unless a note says otherwise. A layer's band edges are calculated apart, in the same functional on a k-mesh, and lined up by the potential at its inner atoms. They are the bulk material's, and lack a thin layer's confinement, though a monolayer's are those of the lone sheet. A crystal's have r²SCAN's shift from spin–orbit coupling, which nothing else has, and a glass's lie in the tails of its bands. Against 10 measured activation energies of H₂'s reaction with dangling bonds and of the H's loss, with zero-point terms, HSE06 was 0.35 eV off on average (16% of their size). That missed our marks, but beat predicting no change between like cases. The others' mean misses were: HISS 0.36 eV (17%), r²SCAN 0.39 eV (18%). At the Si and Ge of a channel, its barriers counted from H₂ in the gas were on average 0.33 eV too low (21%), and its energies to free an H atom 0.48 eV too high (18%). Some of the measured barriers count from H₂ dissolved in the oxide, which could move that first error by 0.1 eV (6%) either way. Those are all in Si, SiGe, SiC or SiO₂, and no other material's, passivant's or step's energy was checked. r²SCAN's anharmonic X–H stretches were on average 2.6% from 12 measured ones, some of them on free surfaces. That failed our check, as it did no better between like cases than predicting no change. Against 10 measured levels of dangling bonds at Si and SiC under SiO₂, HSE06 was 0.58 eV off on average (28% of the gap). That failed our check, as it did no better between like cases than predicting no change. On Si its +1/0 levels were on average 0.31 eV too low (28%), and its 0/−1 levels 0.13 eV too high (12%). On SiC those of a C adatom over a second-layer C, which may not be the measured centre, were 2.01 eV too high (62%). Against 46 measured levels of main-group defects in bulk crystals, placed in the middle of such stacks' channels, HSE06 gave a value for 43, and was 0.13 eV off on average (7% of the gap). That missed our marks, but beat predicting no change between like cases. Against 24 measured levels of transition metals placed likewise, HSE06 was 0.18 eV off on average (13% of the gap). That passed our check. Against 9 measured levels in insulators, which are less surely assigned, HSE06 gave a value for 7, and was 0.54 eV off on average (8% of the insulator's calculated gap), mostly too low. That missed our marks, but beat predicting no change between like cases. Against 36 measured valence offsets at insulators, HSE06 was 0.73 eV off on average (36% of their size), mostly too low. That missed our marks, but beat predicting no change between like cases. HSE06's isotropic hyperfine couplings were a median of 22% from 9 measured ones. That missed our marks, but beat predicting no change between like cases. For Al₂O₃ on Ga-terminated GaAs(001), the HSE06 barrier for holes from GaAs into amorphous Al₂O₃, as a mean over its interfaces, is 0.04 eV (1%) under the median of 3 laboratories' measurements, which span 0.7 eV. For Al₂O₃ on Ga-terminated GaAs(001), the HSE06 barrier for electrons from the valence edge of GaAs into amorphous Al₂O₃, as a mean over its interfaces, is 0.83 eV (24%) under the median of 2 laboratories' measurements. "], "members": [{"member": "Cl", "note": "At mid-gap HSE06 has the charge +1 when bare, and 0 with the passivant. The stack was built round an H atom at this site, so a larger passivant may have less room than one that was there as the insulator grew.", "HSE06": -2.09, "HISS": -2.34, "r²SCAN": -2.41}, {"member": "F", "note": "At mid-gap HSE06 has the charge +1 when bare, and 0 with the passivant. The stack was built round an H atom at this site, so a larger passivant may have less room than one that was there as the insulator grew.", "HSE06": -4.42, "HISS": -4.73, "r²SCAN": -4.67}, {"member": "H", "note": "At mid-gap HSE06 has the charge +1 when bare, and 0 with the passivant.", "HSE06": -0.72, "HISS": -0.84, "r²SCAN": -0.82}, {"member": "OH", "note": "At mid-gap HSE06 has the charge +1 when bare, and 0 with the passivant. The stack was built round an H atom at this site, so a larger passivant may have less room than one that was there as the insulator grew.", "HSE06": -3.54, "HISS": -3.83, "r²SCAN": -3.77}, {"member": "Si in place of the Ga", "note": "At mid-gap HSE06 has the charge +1 when bare, and 0 with the passivant. With the passivant: In HSE06's charge −2 every held start rebonded, so that the defect left the site at which it was made, or spread into the glass. A level to a charge that stayed includes that rearrangement, which needn't be undone when the carrier returns. With the passivant: In HSE06's charge −1 the stack has rebonded well beyond the defect, and an atom over 5 Å away has moved by over 1 Å. Its energy and levels include that rearrangement.", "HSE06": 0.28, "HISS": 0.36, "r²SCAN": 0.21}], "agreement": {"margin": 0.05, "all methods": {"on_each_member's_sign": {"agree": 5, "disagree": 0}, "on_each_pair's_order": {"agree": 10, "disagree": 0}}, "HISS against HSE06": {"on_each_member's_sign": {"agree": 5, "disagree": 0}, "on_each_pair's_order": {"agree": 10, "disagree": 0}, "mean_difference": -0.178, "mean_absolute_difference_as_percent_of_the_mean_size": 9.5, "mean_absolute_difference_in_changes_between_members_as_percent_of_their_mean_size": 7.8}, "r²SCAN against HSE06": {"on_each_member's_sign": {"agree": 5, "disagree": 0}, "on_each_pair's_order": {"agree": 10, "disagree": 0}, "mean_difference": -0.194, "mean_absolute_difference_as_percent_of_the_mean_size": 8.8, "mean_absolute_difference_in_changes_between_members_as_percent_of_their_mean_size": 5.3}}}]}